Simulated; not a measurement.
{"series": "Ru adatoms on Mo(110), with a pseudomorphic cap beneath them", "what_changes": "the cap", "about": "These values are gathered from the members' own records, and the series may have further members that aren't given here. A pair of members is compared in the methods that have both. The methods disagree on it if two put it in opposite orders, each by more than any stated margin, and it's otherwise too close to tell if one is within that margin. Signs are counted likewise. A percentage is null where the mean size is within the margin. Agreement between methods doesn't show that they're right.", "quantities": [{"quantity": "barrier for hopping, in the easiest direction, in eV", "methods_and_checks": [{"for": ["none"], "about": "Plane-wave PAW in the DFT code. Sites and paths were searched on a learned potential that was corrected to each member's first method, and were converged in every semilocal one, while any hybrid's values are single points. A barrier for hopping is the highest saddle on the lowest route that was found from the adatom's lowest site to a copy of it, less that site's energy. On flat faces, mostly of metals, r²SCAN+rVV10's barriers have a median error of 26% against 87 measurements, which misses our mark of 20%."}, {"for": ["1 Nb layer", "2 Nb layers", "1 Pd layer", "2 Pd layers", "1 Ag layer", "2 Ag layers", "1 Ta layer", "2 Ta layers", "1 W layer", "2 W layers"], "about": "Plane-wave PAW in the DFT code. Sites and paths were searched on a learned potential that was corrected to each member's first method, and were converged in every semilocal one, while any hybrid's values are single points. A barrier for hopping is the highest saddle on the lowest route that was found from the adatom's lowest site to a copy of it, less that site's energy. On flat faces, mostly of metals, r²SCAN+rVV10's barriers have a median error of 26% against 87 measurements, which misses our mark of 20%. No strained, capped, alloyed or partly covered metal was among them."}], "members": [{"member": "none", "r²SCAN+rVV10": 0.725, "PBEsol": 0.747, "RPBE": 0.684}, {"member": "1 Nb layer", "r²SCAN+rVV10": 0.582, "PBEsol": 0.603, "RPBE": 0.563}, {"member": "2 Nb layers", "r²SCAN+rVV10": 0.407, "PBEsol": 0.444, "RPBE": 0.411}, {"member": "1 Pd layer", "r²SCAN+rVV10": 0.451, "PBEsol": 0.587, "RPBE": 0.416}, {"member": "2 Pd layers", "note": "Its own record lists a doubt, and the adatom is only metastable on the surface. A rearranged structure has an adsorption energy of -4.73 eV in r²SCAN+rVV10.", "r²SCAN+rVV10": 0.781, "PBEsol": 0.82, "RPBE": 0.688}, {"member": "1 Ag layer", "note": "Its own record lists a doubt.", "r²SCAN+rVV10": 0.296, "PBEsol": 0.377, "RPBE": 0.244}, {"member": "2 Ag layers", "r²SCAN+rVV10": 0.346, "PBEsol": 0.527}, {"member": "1 Ta layer", "r²SCAN+rVV10": 0.708, "PBEsol": 0.721, "RPBE": 0.682}, {"member": "2 Ta layers", "r²SCAN+rVV10": 0.616, "PBEsol": 0.624, "RPBE": 0.608}, {"member": "1 W layer", "r²SCAN+rVV10": 0.86, "PBEsol": 0.867, "RPBE": 0.799}, {"member": "2 W layers", "r²SCAN+rVV10": 0.87, "PBEsol": 0.884, "RPBE": 0.814}], "agreement": {"margin": 0.02, "all methods": {"on_each_member's_sign": {"agree": 11, "disagree": 0}, "on_each_pair's_order": {"agree": 48, "disagree": 1, "too_close_to_tell": 6}}, "PBEsol against r²SCAN+rVV10": {"on_each_member's_sign": {"agree": 11, "disagree": 0}, "on_each_pair's_order": {"agree": 51, "disagree": 1, "too_close_to_tell": 3}, "mean_difference": 0.0508, "mean_absolute_difference_as_percent_of_the_mean_size": 8.4, "mean_absolute_difference_in_changes_between_members_as_percent_of_their_mean_size": 24.6}, "RPBE against r²SCAN+rVV10": {"on_each_member's_sign": {"agree": 10, "disagree": 0}, "on_each_pair's_order": {"agree": 40, "disagree": 0, "too_close_to_tell": 5}, "mean_difference": -0.0387, "mean_absolute_difference_as_percent_of_the_mean_size": 6.3, "mean_absolute_difference_in_changes_between_members_as_percent_of_their_mean_size": 14.4}}}, {"quantity": "adsorption energy, in eV", "methods_and_checks": ["Plane-wave PAW in the DFT code. Sites and paths were searched on a learned potential that was corrected to each member's first method, and were converged in every semilocal one, while any hybrid's values are single points. An adsorption energy is from the clean slab and the free atom, and is negative where the atom binds. Against 26 measured adsorption energies of metal atoms, nearly all on metals, r²SCAN+rVV10's median error is 26% (0.53 eV; always guessing the measured median gives 15%), and it binds too strongly in 21. That misses our mark of 10%."], "members": [{"member": "none", "r²SCAN+rVV10": -6.214, "PBEsol": -7.21, "RPBE": -5.771}, {"member": "2 Cu layers", "note": "Its own record lists a doubt, and the adatom is only metastable on the surface.", "RPBE": -3.689}, {"member": "1 Nb layer", "r²SCAN+rVV10": -6.186, "PBEsol": -7.101, "RPBE": -5.783}, {"member": "2 Nb layers", "r²SCAN+rVV10": -5.887, "PBEsol": -6.832, "RPBE": -5.501}, {"member": "1 Ru layer", "note": "Its own record lists a doubt.", "r²SCAN+rVV10": -5.509, "PBEsol": -6.514, "RPBE": -4.923}, {"member": "1 Pd layer", "r²SCAN+rVV10": -3.585, "PBEsol": -4.285, "RPBE": -2.882}, {"member": "2 Pd layers", "note": "Its own record lists a doubt, and the adatom is only metastable on the surface. A rearranged structure has an adsorption energy of -4.73 eV in r²SCAN+rVV10.", "r²SCAN+rVV10": -4.52, "PBEsol": -5.164, "RPBE": -3.725}, {"member": "1 Ag layer", "note": "Its own record lists a doubt.", "r²SCAN+rVV10": -3.057, "PBEsol": -3.549, "RPBE": -2.331}, {"member": "2 Ag layers", "r²SCAN+rVV10": -2.947, "PBEsol": -3.511}, {"member": "1 Ta layer", "r²SCAN+rVV10": -6.565, "PBEsol": -7.45, "RPBE": -6.084}, {"member": "2 Ta layers", "r²SCAN+rVV10": -6.602, "PBEsol": -7.407, "RPBE": -6.117}, {"member": "1 W layer", "r²SCAN+rVV10": -6.668, "PBEsol": -7.577, "RPBE": -6.173}, {"member": "2 W layers", "r²SCAN+rVV10": -6.583, "PBEsol": -7.464, "RPBE": -6.089}], "agreement": {"margin": 0.02, "all methods": {"on_each_member's_sign": {"agree": 12, "disagree": 0}, "on_each_pair's_order": {"agree": 62, "disagree": 2, "too_close_to_tell": 2}}, "PBEsol against r²SCAN+rVV10": {"on_each_member's_sign": {"agree": 12, "disagree": 0}, "on_each_pair's_order": {"agree": 63, "disagree": 1, "too_close_to_tell": 2}, "mean_difference": -0.812, "mean_absolute_difference_as_percent_of_the_mean_size": 15.1, "mean_absolute_difference_in_changes_between_members_as_percent_of_their_mean_size": 12.2}, "RPBE against r²SCAN+rVV10": {"on_each_member's_sign": {"agree": 11, "disagree": 0}, "on_each_pair's_order": {"agree": 52, "disagree": 0, "too_close_to_tell": 3}, "mean_difference": 0.545, "mean_absolute_difference_as_percent_of_the_mean_size": 9.8, "mean_absolute_difference_in_changes_between_members_as_percent_of_their_mean_size": 11.2}}}, {"quantity": "barrier for exchange with a surface atom, in eV", "methods_and_checks": ["Plane-wave PAW in the DFT code. Sites and paths were searched on a learned potential that was corrected to each member's first method, and were converged in every semilocal one, while any hybrid's values are single points. In an exchange the adatom takes a surface atom's place, and that atom becomes the adatom. On flat faces, mostly of metals, r²SCAN+rVV10's barriers have a median error of 26% against 87 measurements, which misses our mark of 20%. No strained, capped, alloyed or partly covered metal was among them."], "members": [{"member": "1 Pd layer", "r²SCAN+rVV10": 0.962, "PBEsol": 0.665, "RPBE": 1.017}, {"member": "2 Pd layers", "note": "Its own record lists a doubt, and the adatom is only metastable on the surface. A rearranged structure has an adsorption energy of -4.73 eV in r²SCAN+rVV10.", "r²SCAN+rVV10": 0.701, "PBEsol": 0.491, "RPBE": 0.698}, {"member": "1 Ag layer", "note": "Its own record lists a doubt.", "r²SCAN+rVV10": 0.846, "PBEsol": 0.841, "RPBE": 0.453}, {"member": "2 Ag layers", "r²SCAN+rVV10": 0.736, "PBEsol": 0.813}], "agreement": {"margin": 0.02, "all methods": {"on_each_member's_sign": {"agree": 4, "disagree": 0}, "on_each_pair's_order": {"agree": 3, "disagree": 3}}, "PBEsol against r²SCAN+rVV10": {"on_each_member's_sign": {"agree": 4, "disagree": 0}, "on_each_pair's_order": {"agree": 4, "disagree": 2}, "mean_difference": -0.109, "mean_absolute_difference_as_percent_of_the_mean_size": 18.2, "mean_absolute_difference_in_changes_between_members_as_percent_of_their_mean_size": 148.6}, "RPBE against r²SCAN+rVV10": {"on_each_member's_sign": {"agree": 3, "disagree": 0}, "on_each_pair's_order": {"agree": 2, "disagree": 1}, "mean_difference": -0.114, "mean_absolute_difference_as_percent_of_the_mean_size": 18.0, "mean_absolute_difference_in_changes_between_members_as_percent_of_their_mean_size": 171.6}}}]}